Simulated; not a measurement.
{"formula": "GdICl2", "space_group": "C2/m", "property": "band gap", "method": {"name": "HSE06, without phonons or spin–orbit coupling, but for the values that name the coupling", "program": "dft"}, "notes": ["That is with the moments along c, and is only an estimate, since a magnet's band edges may be other states in the two methods.", "Coordinates of k are in the reciprocal axes of the conventional cell.", "The remaining notes are on the crystal's structure and ground state.", "r²SCAN+rVV10 can choose the wrong magnetic order, or give one to a crystal that really has none."], "values": {"band_gap_eV": 4.35, "gap_type": "indirect", "valence_top_at": "Γ", "conduction_bottom_at": "zone-boundary point k = (0, 1, 0)", "least_direct_gap_eV": 4.6, "least_direct_gap_at": "zone-boundary point k = (0, 1, 0)", "band_gap_with_spin_orbit_eV": 3.98}, "structure": {"cell": {"a": 6.818, "b": 13.077, "c": 6.456, "beta": 101.95}, "sites": [["Gd", "4g", 0, 0.168, 0], ["I", "4i", 0.2255, 0, 0.2804], ["Cl", "8j", 0.2755, 0.1896, 0.7638]], "relaxed_in": "r²SCAN+rVV10", "starting_structure": "a calculated one from the Open Quantum Materials Database"}, "ground_state": {"method": "r²SCAN+rVV10", "program": "dft", "energy_above_hull_meV_per_atom": 46, "band_gap_eV": 3.12, "band_gap_with_spin_orbit_eV": 2.75, "magnetic_order": "antiferromagnetic"}, "notes_on_the_results": {"notes": ["The gap with spin–orbit coupling is HSE06's, less the 0.37 eV that the coupling takes from the gap in r²SCAN+rVV10 on this structure."], "on_the_method": {"known_error": "In our tests on ten ionic halides to which it gave 4 to 6 eV, HSE06 was 1.1 to 2.6 eV narrower than the measured band gap."}}, "run_times": {"this_property": ["HSE06 single point with band energies (8 atoms, 3×3×3 k-mesh, bands at 6 k-points, spin-polarised): 45 s on 16 vCPUs (AMD EPYC)."]}}